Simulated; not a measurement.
{"series": "on α-cristobalite SiO₂(101) with 4.9 single silanols per nm²: first M(C₅H₅)₃ binds at O–H and loses Cp as CpH; and in this step H₂O replaces the grafted group's Cp with OH, releasing CpH", "what_changes": "the central atom M", "about": "These values are gathered from the members' own records, and the series may have further members that aren't given here. A pair of members is compared in the methods that have both. The methods disagree on it if two put it in opposite orders, each by more than any stated margin, and it's otherwise too close to tell if one is within that margin. Signs are counted likewise. A percentage is null where the mean size is within the margin. Agreement between methods doesn't show that they're right.", "quantities": [{"quantity": "the barrier from the lowest earlier minimum on the surface to the saddle, in eV", "methods_and_checks": [{"for": ["La"], "about": "Plane-wave PAW DFT on slabs in VASP 6.6.1, with no zero-point terms. A learned potential proposed the structures, r²SCAN+rVV10 converged them, and any other method is a single point on those. This sort of step missed our check against measurements. Against 4 measured apparent activation energies, of silanes with silica's OH and of water with Al–CH₃, with zero-point terms added, r²SCAN+rVV10 was off by 0.27 eV on average (31% of their mean size), and too low in 2. On the same structures the error was 0.26 eV (30%) in HSE06-D3(BJ), 0.28 eV (33%) in rev-vdW-DF2, 0.48 eV (56%) in RPBE. Of 5 differences over 0.3 eV between those cases, r²SCAN+rVV10 had the right sign in 3, and was off by 0.45 eV (55%) on average. One reference was measured in supercritical CO₂, and one is our slope through two measured rates. No barrier of a metal precursor, or on a nitride, was checked. As a rough test of energies, one molecule's ligand exchanges in r²SCAN+rVV10 released this share of a whole cycle's measured heat, which includes the film's condensation: 72% for Al₂O₃. These checks, and any counts of repeated searches, are from calculations in our DFT code, another code. On our DFT code's structures for 81 cases, VASP's barriers and energies differed from that code's by a mean 0.016 eV in r²SCAN+rVV10 (1.4% of their mean size), by 0.009 eV or less in HSE06-D3(BJ) and RPBE (under 1%), and by 0.031 eV in rev-vdW-DF2 (3%). In the 38 quickest of 64 cases that were repeated whole, r²SCAN+rVV10's values differed by a median 0.013 eV (1%). But three of those searches ended with another path or site, and had values up to fourfold, or 1.5 eV, apart. RPBE has no dispersion term, so can put a state that dispersion binds, as it does a large adsorbed molecule, far too high. The methods' agreement is therefore also counted without it."}, {"for": ["Sc", "Y"], "about": "Plane-wave PAW DFT on slabs in VASP 6.6.1, with no zero-point terms. A learned potential proposed the structures, r²SCAN+rVV10 converged them, and any other method is a single point on those. This sort of step missed our check against measurements. Against 4 measured apparent activation energies, of silanes with silica's OH and of water with Al–CH₃, with zero-point terms added, r²SCAN+rVV10 was off by 0.27 eV on average (31% of their mean size), and too low in 2. On the same structures the error was 0.26 eV (30%) in HSE06-D3(BJ), 0.28 eV (33%) in rev-vdW-DF2, 0.48 eV (56%) in RPBE. Of 5 differences over 0.3 eV between those cases, r²SCAN+rVV10 had the right sign in 3, and was off by 0.45 eV (55%) on average. One reference was measured in supercritical CO₂, and one is our slope through two measured rates. No barrier of a metal precursor, or on a nitride, was checked. As a rough test of energies, one molecule's ligand exchanges in r²SCAN+rVV10 released this share of a whole cycle's measured heat, which includes the film's condensation: 72% for Al₂O₃. These checks, and any counts of repeated searches, are from calculations in our DFT code, another code. On our DFT code's structures for 81 cases, VASP's barriers and energies differed from that code's by a mean 0.016 eV in r²SCAN+rVV10 (1.4% of their mean size), by 0.009 eV or less in HSE06-D3(BJ) and RPBE (under 1%), and by 0.031 eV in rev-vdW-DF2 (3%). In the 38 quickest of 64 cases that were repeated whole, r²SCAN+rVV10's values differed by a median 0.013 eV (1%). But three of those searches ended with another path or site, and had values up to fourfold, or 1.5 eV, apart. RPBE has no dispersion term, so can put a state that dispersion binds, as it does a large adsorbed molecule, far too high. The methods' agreement is therefore also counted without it. A value “on a cluster” is a hybrid's on the slab, corrected to the named method on a cluster that is cut from it, and so isn't independent of that hybrid's."}], "members": [{"member": "La", "note": "Its own record lists a doubt.", "r²SCAN+rVV10": 1.06, "HSE06-D3(BJ)": 1.12, "rev-vdW-DF2": 0.96, "RPBE": 0.84}, {"member": "Sc", "note": "Its own record lists a doubt. Its largest rise ends at a product far above its lowest.", "r²SCAN+rVV10": 1.02, "HSE06-D3(BJ)": 1.1, "rev-vdW-DF2": 0.89, "RPBE": 0.97, "ωB97M-V on a cluster": 1.31}, {"member": "Y", "note": "Its own record lists a doubt. Its largest rise ends at a product far above its lowest.", "r²SCAN+rVV10": 1.0, "HSE06-D3(BJ)": 1.1, "rev-vdW-DF2": 0.85, "RPBE": 0.97, "ωB97M-V on a cluster": 1.28}], "agreement": {"margin": 0.03, "all methods but RPBE and ωB97M-V on a cluster": {"on_each_member's_sign": {"agree": 3, "disagree": 0}, "on_each_pair's_order": {"agree": 0, "disagree": 0, "too_close_to_tell": 3}}, "all methods": {"on_each_member's_sign": {"agree": 3, "disagree": 0}, "on_each_pair's_order": {"agree": 0, "disagree": 2, "too_close_to_tell": 1}}, "HSE06-D3(BJ) against r²SCAN+rVV10": {"on_each_member's_sign": {"agree": 3, "disagree": 0}, "on_each_pair's_order": {"agree": 0, "disagree": 0, "too_close_to_tell": 3}, "mean_difference": 0.08, "mean_absolute_difference_as_percent_of_the_mean_size": 7.8, "mean_absolute_difference_in_changes_between_members_as_percent_of_their_mean_size": 66.7}, "rev-vdW-DF2 against r²SCAN+rVV10": {"on_each_member's_sign": {"agree": 3, "disagree": 0}, "on_each_pair's_order": {"agree": 2, "disagree": 0, "too_close_to_tell": 1}, "mean_difference": -0.127, "mean_absolute_difference_as_percent_of_the_mean_size": 12.3, "mean_absolute_difference_in_changes_between_members_as_percent_of_their_mean_size": 83.3}, "RPBE against r²SCAN+rVV10": {"on_each_member's_sign": {"agree": 3, "disagree": 0}, "on_each_pair's_order": {"agree": 0, "disagree": 2, "too_close_to_tell": 1}, "mean_difference": -0.1, "mean_absolute_difference_as_percent_of_the_mean_size": 9.7, "mean_absolute_difference_in_changes_between_members_as_percent_of_their_mean_size": 316.7}, "ωB97M-V on a cluster against r²SCAN+rVV10": {"on_each_member's_sign": {"agree": 2, "disagree": 0}, "on_each_pair's_order": {"agree": 0, "disagree": 0, "too_close_to_tell": 1}, "mean_difference": 0.285, "mean_absolute_difference_as_percent_of_the_mean_size": 28.2, "mean_absolute_difference_in_changes_between_members_as_percent_of_their_mean_size": null}}}, {"quantity": "the largest rise on the whole way from the reactants to the products, any desorption included, in eV", "methods_and_checks": [{"for": ["La"], "about": "Plane-wave PAW DFT on slabs in VASP 6.6.1, with no zero-point terms. A learned potential proposed the structures, r²SCAN+rVV10 converged them, and any other method is a single point on those. This sort of step missed our check against measurements. Against 4 measured apparent activation energies, of silanes with silica's OH and of water with Al–CH₃, with zero-point terms added, r²SCAN+rVV10 was off by 0.27 eV on average (31% of their mean size), and too low in 2. On the same structures the error was 0.26 eV (30%) in HSE06-D3(BJ), 0.28 eV (33%) in rev-vdW-DF2, 0.48 eV (56%) in RPBE. Of 5 differences over 0.3 eV between those cases, r²SCAN+rVV10 had the right sign in 3, and was off by 0.45 eV (55%) on average. One reference was measured in supercritical CO₂, and one is our slope through two measured rates. No barrier of a metal precursor, or on a nitride, was checked. As a rough test of energies, one molecule's ligand exchanges in r²SCAN+rVV10 released this share of a whole cycle's measured heat, which includes the film's condensation: 72% for Al₂O₃. These checks, and any counts of repeated searches, are from calculations in our DFT code, another code. On our DFT code's structures for 81 cases, VASP's barriers and energies differed from that code's by a mean 0.016 eV in r²SCAN+rVV10 (1.4% of their mean size), by 0.009 eV or less in HSE06-D3(BJ) and RPBE (under 1%), and by 0.031 eV in rev-vdW-DF2 (3%). In the 38 quickest of 64 cases that were repeated whole, r²SCAN+rVV10's values differed by a median 0.013 eV (1%). But three of those searches ended with another path or site, and had values up to fourfold, or 1.5 eV, apart. RPBE has no dispersion term, so can put a state that dispersion binds, as it does a large adsorbed molecule, far too high. The methods' agreement is therefore also counted without it."}, {"for": ["Sc", "Y"], "about": "Plane-wave PAW DFT on slabs in VASP 6.6.1, with no zero-point terms. A learned potential proposed the structures, r²SCAN+rVV10 converged them, and any other method is a single point on those. This sort of step missed our check against measurements. Against 4 measured apparent activation energies, of silanes with silica's OH and of water with Al–CH₃, with zero-point terms added, r²SCAN+rVV10 was off by 0.27 eV on average (31% of their mean size), and too low in 2. On the same structures the error was 0.26 eV (30%) in HSE06-D3(BJ), 0.28 eV (33%) in rev-vdW-DF2, 0.48 eV (56%) in RPBE. Of 5 differences over 0.3 eV between those cases, r²SCAN+rVV10 had the right sign in 3, and was off by 0.45 eV (55%) on average. One reference was measured in supercritical CO₂, and one is our slope through two measured rates. No barrier of a metal precursor, or on a nitride, was checked. As a rough test of energies, one molecule's ligand exchanges in r²SCAN+rVV10 released this share of a whole cycle's measured heat, which includes the film's condensation: 72% for Al₂O₃. These checks, and any counts of repeated searches, are from calculations in our DFT code, another code. On our DFT code's structures for 81 cases, VASP's barriers and energies differed from that code's by a mean 0.016 eV in r²SCAN+rVV10 (1.4% of their mean size), by 0.009 eV or less in HSE06-D3(BJ) and RPBE (under 1%), and by 0.031 eV in rev-vdW-DF2 (3%). In the 38 quickest of 64 cases that were repeated whole, r²SCAN+rVV10's values differed by a median 0.013 eV (1%). But three of those searches ended with another path or site, and had values up to fourfold, or 1.5 eV, apart. RPBE has no dispersion term, so can put a state that dispersion binds, as it does a large adsorbed molecule, far too high. The methods' agreement is therefore also counted without it. A value “on a cluster” is a hybrid's on the slab, corrected to the named method on a cluster that is cut from it, and so isn't independent of that hybrid's."}], "members": [{"member": "La", "note": "Its own record lists a doubt.", "r²SCAN+rVV10": 1.14, "HSE06-D3(BJ)": 1.12, "rev-vdW-DF2": 0.96, "RPBE": 0.84}, {"member": "Sc", "note": "Its own record lists a doubt. Its largest rise ends at a product far above its lowest.", "r²SCAN+rVV10": 1.49, "HSE06-D3(BJ)": 1.37, "rev-vdW-DF2": 1.28, "RPBE": 0.97, "ωB97M-V on a cluster": 1.44}, {"member": "Y", "note": "Its own record lists a doubt. Its largest rise ends at a product far above its lowest.", "r²SCAN+rVV10": 1.87, "HSE06-D3(BJ)": 1.79, "rev-vdW-DF2": 1.66, "RPBE": 0.97, "ωB97M-V on a cluster": 1.86}], "agreement": {"margin": 0.03, "all methods but RPBE and ωB97M-V on a cluster": {"on_each_member's_sign": {"agree": 3, "disagree": 0}, "on_each_pair's_order": {"agree": 3, "disagree": 0}}, "all methods": {"on_each_member's_sign": {"agree": 3, "disagree": 0}, "on_each_pair's_order": {"agree": 2, "disagree": 0, "too_close_to_tell": 1}}, "HSE06-D3(BJ) against r²SCAN+rVV10": {"on_each_member's_sign": {"agree": 3, "disagree": 0}, "on_each_pair's_order": {"agree": 3, "disagree": 0}, "mean_difference": -0.0733, "mean_absolute_difference_as_percent_of_the_mean_size": 4.9, "mean_absolute_difference_in_changes_between_members_as_percent_of_their_mean_size": 13.7}, "rev-vdW-DF2 against r²SCAN+rVV10": {"on_each_member's_sign": {"agree": 3, "disagree": 0}, "on_each_pair's_order": {"agree": 3, "disagree": 0}, "mean_difference": -0.2, "mean_absolute_difference_as_percent_of_the_mean_size": 13.3, "mean_absolute_difference_in_changes_between_members_as_percent_of_their_mean_size": 4.1}, "RPBE against r²SCAN+rVV10": {"on_each_member's_sign": {"agree": 3, "disagree": 0}, "on_each_pair's_order": {"agree": 2, "disagree": 0, "too_close_to_tell": 1}, "mean_difference": -0.573, "mean_absolute_difference_as_percent_of_the_mean_size": 38.2, "mean_absolute_difference_in_changes_between_members_as_percent_of_their_mean_size": 82.2}, "ωB97M-V on a cluster against r²SCAN+rVV10": {"on_each_member's_sign": {"agree": 2, "disagree": 0}, "on_each_pair's_order": {"agree": 1, "disagree": 0}, "mean_difference": -0.03, "mean_absolute_difference_as_percent_of_the_mean_size": 1.8, "mean_absolute_difference_in_changes_between_members_as_percent_of_their_mean_size": 10.5}}}, {"quantity": "the saddle's energy from the gas, in eV", "methods_and_checks": [{"for": ["La"], "about": "Plane-wave PAW DFT on slabs in VASP 6.6.1, with no zero-point terms. A learned potential proposed the structures, r²SCAN+rVV10 converged them, and any other method is a single point on those. This sort of step missed our check against measurements. Against 4 measured apparent activation energies, of silanes with silica's OH and of water with Al–CH₃, with zero-point terms added, r²SCAN+rVV10 was off by 0.27 eV on average (31% of their mean size), and too low in 2. On the same structures the error was 0.26 eV (30%) in HSE06-D3(BJ), 0.28 eV (33%) in rev-vdW-DF2, 0.48 eV (56%) in RPBE. Of 5 differences over 0.3 eV between those cases, r²SCAN+rVV10 had the right sign in 3, and was off by 0.45 eV (55%) on average. One reference was measured in supercritical CO₂, and one is our slope through two measured rates. No barrier of a metal precursor, or on a nitride, was checked. As a rough test of energies, one molecule's ligand exchanges in r²SCAN+rVV10 released this share of a whole cycle's measured heat, which includes the film's condensation: 72% for Al₂O₃. These checks, and any counts of repeated searches, are from calculations in our DFT code, another code. On our DFT code's structures for 81 cases, VASP's barriers and energies differed from that code's by a mean 0.016 eV in r²SCAN+rVV10 (1.4% of their mean size), by 0.009 eV or less in HSE06-D3(BJ) and RPBE (under 1%), and by 0.031 eV in rev-vdW-DF2 (3%). In the 38 quickest of 64 cases that were repeated whole, r²SCAN+rVV10's values differed by a median 0.013 eV (1%). But three of those searches ended with another path or site, and had values up to fourfold, or 1.5 eV, apart. RPBE has no dispersion term, so can put a state that dispersion binds, as it does a large adsorbed molecule, far too high. The methods' agreement is therefore also counted without it."}, {"for": ["Sc", "Y"], "about": "Plane-wave PAW DFT on slabs in VASP 6.6.1, with no zero-point terms. A learned potential proposed the structures, r²SCAN+rVV10 converged them, and any other method is a single point on those. This sort of step missed our check against measurements. Against 4 measured apparent activation energies, of silanes with silica's OH and of water with Al–CH₃, with zero-point terms added, r²SCAN+rVV10 was off by 0.27 eV on average (31% of their mean size), and too low in 2. On the same structures the error was 0.26 eV (30%) in HSE06-D3(BJ), 0.28 eV (33%) in rev-vdW-DF2, 0.48 eV (56%) in RPBE. Of 5 differences over 0.3 eV between those cases, r²SCAN+rVV10 had the right sign in 3, and was off by 0.45 eV (55%) on average. One reference was measured in supercritical CO₂, and one is our slope through two measured rates. No barrier of a metal precursor, or on a nitride, was checked. As a rough test of energies, one molecule's ligand exchanges in r²SCAN+rVV10 released this share of a whole cycle's measured heat, which includes the film's condensation: 72% for Al₂O₃. These checks, and any counts of repeated searches, are from calculations in our DFT code, another code. On our DFT code's structures for 81 cases, VASP's barriers and energies differed from that code's by a mean 0.016 eV in r²SCAN+rVV10 (1.4% of their mean size), by 0.009 eV or less in HSE06-D3(BJ) and RPBE (under 1%), and by 0.031 eV in rev-vdW-DF2 (3%). In the 38 quickest of 64 cases that were repeated whole, r²SCAN+rVV10's values differed by a median 0.013 eV (1%). But three of those searches ended with another path or site, and had values up to fourfold, or 1.5 eV, apart. RPBE has no dispersion term, so can put a state that dispersion binds, as it does a large adsorbed molecule, far too high. The methods' agreement is therefore also counted without it. A value “on a cluster” is a hybrid's on the slab, corrected to the named method on a cluster that is cut from it, and so isn't independent of that hybrid's."}], "members": [{"member": "La", "note": "Its own record lists a doubt.", "r²SCAN+rVV10": 0.22, "HSE06-D3(BJ)": 0.32, "rev-vdW-DF2": 0.18, "RPBE": 0.46}, {"member": "Sc", "note": "Its own record lists a doubt. Its largest rise ends at a product far above its lowest.", "r²SCAN+rVV10": -0.1, "HSE06-D3(BJ)": -0.01, "rev-vdW-DF2": -0.12, "RPBE": 0.08, "ωB97M-V on a cluster": 0.21}, {"member": "Y", "note": "Its own record lists a doubt. Its largest rise ends at a product far above its lowest.", "r²SCAN+rVV10": -0.04, "HSE06-D3(BJ)": 0.07, "rev-vdW-DF2": -0.08, "RPBE": 0.22, "ωB97M-V on a cluster": 0.26}], "agreement": {"margin": 0.03, "all methods but RPBE and ωB97M-V on a cluster": {"on_each_member's_sign": {"agree": 1, "disagree": 1, "too_close_to_tell": 1}, "on_each_pair's_order": {"agree": 3, "disagree": 0}}, "all methods": {"on_each_member's_sign": {"agree": 1, "disagree": 2}, "on_each_pair's_order": {"agree": 3, "disagree": 0}}, "HSE06-D3(BJ) against r²SCAN+rVV10": {"on_each_member's_sign": {"agree": 1, "disagree": 1, "too_close_to_tell": 1}, "on_each_pair's_order": {"agree": 3, "disagree": 0}, "mean_difference": 0.1, "mean_absolute_difference_as_percent_of_the_mean_size": 83.3, "mean_absolute_difference_in_changes_between_members_as_percent_of_their_mean_size": 6.2}, "rev-vdW-DF2 against r²SCAN+rVV10": {"on_each_member's_sign": {"agree": 3, "disagree": 0}, "on_each_pair's_order": {"agree": 3, "disagree": 0}, "mean_difference": -0.0333, "mean_absolute_difference_as_percent_of_the_mean_size": 27.8, "mean_absolute_difference_in_changes_between_members_as_percent_of_their_mean_size": 6.3}, "RPBE against r²SCAN+rVV10": {"on_each_member's_sign": {"agree": 1, "disagree": 2}, "on_each_pair's_order": {"agree": 3, "disagree": 0}, "mean_difference": 0.227, "mean_absolute_difference_as_percent_of_the_mean_size": 188.9, "mean_absolute_difference_in_changes_between_members_as_percent_of_their_mean_size": 25.0}, "ωB97M-V on a cluster against r²SCAN+rVV10": {"on_each_member's_sign": {"agree": 0, "disagree": 2}, "on_each_pair's_order": {"agree": 1, "disagree": 0}, "mean_difference": 0.305, "mean_absolute_difference_as_percent_of_the_mean_size": 435.7, "mean_absolute_difference_in_changes_between_members_as_percent_of_their_mean_size": 16.7}}}, {"quantity": "the adsorption energy, in eV", "methods_and_checks": [{"for": ["La"], "about": "Plane-wave PAW DFT on slabs in VASP 6.6.1, with no zero-point terms. A learned potential proposed the structures, r²SCAN+rVV10 converged them, and any other method is a single point on those. This sort of step missed our check against measurements. Against 4 measured apparent activation energies, of silanes with silica's OH and of water with Al–CH₃, with zero-point terms added, r²SCAN+rVV10 was off by 0.27 eV on average (31% of their mean size), and too low in 2. On the same structures the error was 0.26 eV (30%) in HSE06-D3(BJ), 0.28 eV (33%) in rev-vdW-DF2, 0.48 eV (56%) in RPBE. Of 5 differences over 0.3 eV between those cases, r²SCAN+rVV10 had the right sign in 3, and was off by 0.45 eV (55%) on average. One reference was measured in supercritical CO₂, and one is our slope through two measured rates. No barrier of a metal precursor, or on a nitride, was checked. As a rough test of energies, one molecule's ligand exchanges in r²SCAN+rVV10 released this share of a whole cycle's measured heat, which includes the film's condensation: 72% for Al₂O₃. These checks, and any counts of repeated searches, are from calculations in our DFT code, another code. On our DFT code's structures for 81 cases, VASP's barriers and energies differed from that code's by a mean 0.016 eV in r²SCAN+rVV10 (1.4% of their mean size), by 0.009 eV or less in HSE06-D3(BJ) and RPBE (under 1%), and by 0.031 eV in rev-vdW-DF2 (3%). In the 38 quickest of 64 cases that were repeated whole, r²SCAN+rVV10's values differed by a median 0.013 eV (1%). But three of those searches ended with another path or site, and had values up to fourfold, or 1.5 eV, apart. RPBE has no dispersion term, so can put a state that dispersion binds, as it does a large adsorbed molecule, far too high. The methods' agreement is therefore also counted without it."}, {"for": ["Sc", "Y"], "about": "Plane-wave PAW DFT on slabs in VASP 6.6.1, with no zero-point terms. A learned potential proposed the structures, r²SCAN+rVV10 converged them, and any other method is a single point on those. This sort of step missed our check against measurements. Against 4 measured apparent activation energies, of silanes with silica's OH and of water with Al–CH₃, with zero-point terms added, r²SCAN+rVV10 was off by 0.27 eV on average (31% of their mean size), and too low in 2. On the same structures the error was 0.26 eV (30%) in HSE06-D3(BJ), 0.28 eV (33%) in rev-vdW-DF2, 0.48 eV (56%) in RPBE. Of 5 differences over 0.3 eV between those cases, r²SCAN+rVV10 had the right sign in 3, and was off by 0.45 eV (55%) on average. One reference was measured in supercritical CO₂, and one is our slope through two measured rates. No barrier of a metal precursor, or on a nitride, was checked. As a rough test of energies, one molecule's ligand exchanges in r²SCAN+rVV10 released this share of a whole cycle's measured heat, which includes the film's condensation: 72% for Al₂O₃. These checks, and any counts of repeated searches, are from calculations in our DFT code, another code. On our DFT code's structures for 81 cases, VASP's barriers and energies differed from that code's by a mean 0.016 eV in r²SCAN+rVV10 (1.4% of their mean size), by 0.009 eV or less in HSE06-D3(BJ) and RPBE (under 1%), and by 0.031 eV in rev-vdW-DF2 (3%). In the 38 quickest of 64 cases that were repeated whole, r²SCAN+rVV10's values differed by a median 0.013 eV (1%). But three of those searches ended with another path or site, and had values up to fourfold, or 1.5 eV, apart. RPBE has no dispersion term, so can put a state that dispersion binds, as it does a large adsorbed molecule, far too high. The methods' agreement is therefore also counted without it. A value “on a cluster” is a hybrid's on the slab, corrected to the named method on a cluster that is cut from it, and so isn't independent of that hybrid's."}], "members": [{"member": "La", "note": "Its own record lists a doubt.", "r²SCAN+rVV10": -0.84, "HSE06-D3(BJ)": -0.8, "rev-vdW-DF2": -0.78, "RPBE": -0.38}, {"member": "Sc", "note": "Its own record lists a doubt. In its adsorbed state a bond of the surface's own has already changed. Its largest rise ends at a product far above its lowest.", "r²SCAN+rVV10": -1.12, "HSE06-D3(BJ)": -1.11, "rev-vdW-DF2": -1.01, "RPBE": -0.89, "ωB97M-V on a cluster": -1.1}, {"member": "Y", "note": "Its own record lists a doubt. In its adsorbed state a bond of the surface's own has already changed. Its largest rise ends at a product far above its lowest.", "r²SCAN+rVV10": -1.04, "HSE06-D3(BJ)": -1.03, "rev-vdW-DF2": -0.93, "RPBE": -0.75, "ωB97M-V on a cluster": -1.01}], "agreement": {"margin": 0.03, "all methods but RPBE and ωB97M-V on a cluster": {"on_each_member's_sign": {"agree": 3, "disagree": 0}, "on_each_pair's_order": {"agree": 3, "disagree": 0}}, "all methods": {"on_each_member's_sign": {"agree": 3, "disagree": 0}, "on_each_pair's_order": {"agree": 3, "disagree": 0}}, "HSE06-D3(BJ) against r²SCAN+rVV10": {"on_each_member's_sign": {"agree": 3, "disagree": 0}, "on_each_pair's_order": {"agree": 3, "disagree": 0}, "mean_difference": 0.02, "mean_absolute_difference_as_percent_of_the_mean_size": 2.0, "mean_absolute_difference_in_changes_between_members_as_percent_of_their_mean_size": 10.7}, "rev-vdW-DF2 against r²SCAN+rVV10": {"on_each_member's_sign": {"agree": 3, "disagree": 0}, "on_each_pair's_order": {"agree": 3, "disagree": 0}, "mean_difference": 0.0933, "mean_absolute_difference_as_percent_of_the_mean_size": 9.3, "mean_absolute_difference_in_changes_between_members_as_percent_of_their_mean_size": 17.9}, "RPBE against r²SCAN+rVV10": {"on_each_member's_sign": {"agree": 3, "disagree": 0}, "on_each_pair's_order": {"agree": 3, "disagree": 0}, "mean_difference": 0.327, "mean_absolute_difference_as_percent_of_the_mean_size": 32.7, "mean_absolute_difference_in_changes_between_members_as_percent_of_their_mean_size": 82.1}, "ωB97M-V on a cluster against r²SCAN+rVV10": {"on_each_member's_sign": {"agree": 2, "disagree": 0}, "on_each_pair's_order": {"agree": 1, "disagree": 0}, "mean_difference": 0.025, "mean_absolute_difference_as_percent_of_the_mean_size": 2.3, "mean_absolute_difference_in_changes_between_members_as_percent_of_their_mean_size": 12.5}}}, {"quantity": "the reaction energy, in eV", "methods_and_checks": [{"for": ["La"], "about": "Plane-wave PAW DFT on slabs in VASP 6.6.1, with no zero-point terms. A learned potential proposed the structures, r²SCAN+rVV10 converged them, and any other method is a single point on those. This sort of step missed our check against measurements. Against 4 measured apparent activation energies, of silanes with silica's OH and of water with Al–CH₃, with zero-point terms added, r²SCAN+rVV10 was off by 0.27 eV on average (31% of their mean size), and too low in 2. On the same structures the error was 0.26 eV (30%) in HSE06-D3(BJ), 0.28 eV (33%) in rev-vdW-DF2, 0.48 eV (56%) in RPBE. Of 5 differences over 0.3 eV between those cases, r²SCAN+rVV10 had the right sign in 3, and was off by 0.45 eV (55%) on average. One reference was measured in supercritical CO₂, and one is our slope through two measured rates. No barrier of a metal precursor, or on a nitride, was checked. As a rough test of energies, one molecule's ligand exchanges in r²SCAN+rVV10 released this share of a whole cycle's measured heat, which includes the film's condensation: 72% for Al₂O₃. These checks, and any counts of repeated searches, are from calculations in our DFT code, another code. On our DFT code's structures for 81 cases, VASP's barriers and energies differed from that code's by a mean 0.016 eV in r²SCAN+rVV10 (1.4% of their mean size), by 0.009 eV or less in HSE06-D3(BJ) and RPBE (under 1%), and by 0.031 eV in rev-vdW-DF2 (3%). In the 38 quickest of 64 cases that were repeated whole, r²SCAN+rVV10's values differed by a median 0.013 eV (1%). But three of those searches ended with another path or site, and had values up to fourfold, or 1.5 eV, apart. RPBE has no dispersion term, so can put a state that dispersion binds, as it does a large adsorbed molecule, far too high. The methods' agreement is therefore also counted without it."}, {"for": ["Sc", "Y"], "about": "Plane-wave PAW DFT on slabs in VASP 6.6.1, with no zero-point terms. A learned potential proposed the structures, r²SCAN+rVV10 converged them, and any other method is a single point on those. This sort of step missed our check against measurements. Against 4 measured apparent activation energies, of silanes with silica's OH and of water with Al–CH₃, with zero-point terms added, r²SCAN+rVV10 was off by 0.27 eV on average (31% of their mean size), and too low in 2. On the same structures the error was 0.26 eV (30%) in HSE06-D3(BJ), 0.28 eV (33%) in rev-vdW-DF2, 0.48 eV (56%) in RPBE. Of 5 differences over 0.3 eV between those cases, r²SCAN+rVV10 had the right sign in 3, and was off by 0.45 eV (55%) on average. One reference was measured in supercritical CO₂, and one is our slope through two measured rates. No barrier of a metal precursor, or on a nitride, was checked. As a rough test of energies, one molecule's ligand exchanges in r²SCAN+rVV10 released this share of a whole cycle's measured heat, which includes the film's condensation: 72% for Al₂O₃. These checks, and any counts of repeated searches, are from calculations in our DFT code, another code. On our DFT code's structures for 81 cases, VASP's barriers and energies differed from that code's by a mean 0.016 eV in r²SCAN+rVV10 (1.4% of their mean size), by 0.009 eV or less in HSE06-D3(BJ) and RPBE (under 1%), and by 0.031 eV in rev-vdW-DF2 (3%). In the 38 quickest of 64 cases that were repeated whole, r²SCAN+rVV10's values differed by a median 0.013 eV (1%). But three of those searches ended with another path or site, and had values up to fourfold, or 1.5 eV, apart. RPBE has no dispersion term, so can put a state that dispersion binds, as it does a large adsorbed molecule, far too high. The methods' agreement is therefore also counted without it. A value “on a cluster” is a hybrid's on the slab, corrected to the named method on a cluster that is cut from it, and so isn't independent of that hybrid's."}], "members": [{"member": "La", "note": "Its own record lists a doubt.", "r²SCAN+rVV10": 0.3, "HSE06-D3(BJ)": 0.31, "rev-vdW-DF2": 0.17, "RPBE": -0.24}, {"member": "Sc", "note": "Its own record lists a doubt. Its largest rise ends at a product far above its lowest.", "r²SCAN+rVV10": -0.41, "HSE06-D3(BJ)": -0.46, "rev-vdW-DF2": -0.49, "RPBE": -1.3}, {"member": "Y", "note": "Its own record lists a doubt. Its largest rise ends at a product far above its lowest.", "r²SCAN+rVV10": 0.0, "HSE06-D3(BJ)": -0.04, "rev-vdW-DF2": -0.1, "RPBE": -0.84}], "agreement": {"margin": 0.03, "all methods but RPBE": {"on_each_member's_sign": {"agree": 2, "disagree": 0, "too_close_to_tell": 1}, "on_each_pair's_order": {"agree": 3, "disagree": 0}}, "all methods": {"on_each_member's_sign": {"agree": 1, "disagree": 1, "too_close_to_tell": 1}, "on_each_pair's_order": {"agree": 3, "disagree": 0}}, "HSE06-D3(BJ) against r²SCAN+rVV10": {"on_each_member's_sign": {"agree": 2, "disagree": 0, "too_close_to_tell": 1}, "on_each_pair's_order": {"agree": 3, "disagree": 0}, "mean_difference": -0.0267, "mean_absolute_difference_as_percent_of_the_mean_size": 14.1, "mean_absolute_difference_in_changes_between_members_as_percent_of_their_mean_size": 8.5}, "rev-vdW-DF2 against r²SCAN+rVV10": {"on_each_member's_sign": {"agree": 2, "disagree": 0, "too_close_to_tell": 1}, "on_each_pair's_order": {"agree": 3, "disagree": 0}, "mean_difference": -0.103, "mean_absolute_difference_as_percent_of_the_mean_size": 43.7, "mean_absolute_difference_in_changes_between_members_as_percent_of_their_mean_size": 7.0}, "RPBE against r²SCAN+rVV10": {"on_each_member's_sign": {"agree": 1, "disagree": 1, "too_close_to_tell": 1}, "on_each_pair's_order": {"agree": 3, "disagree": 0}, "mean_difference": -0.757, "mean_absolute_difference_as_percent_of_the_mean_size": 319.7, "mean_absolute_difference_in_changes_between_members_as_percent_of_their_mean_size": 49.3}}}]}